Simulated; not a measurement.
{"formula": "TlPbI3", "space_group": "Cmcm", "property": "the gap in a hybrid whose share of exact exchange follows the crystal's screening", "method": {"name": "a dielectric-dependent hybrid, starting from the crystal as relaxed in r²SCAN+rVV10", "program": "dft", "run_in": "DD-r²SCANH with spin–orbit coupling", "in_general": "DD-r²SCANH is r²SCAN with a share 1/ε∞ of exact exchange at every range. Elements beyond Ni bring spin–orbit coupling, except beside some lanthanides. Zero-point motion, narrowing wide gaps by up to 1 eV, is omitted. Allowing for both, over 39 solids (Riemelmoser et al., 2026, Nat. Commun. 17, 8323) its mean error was 0.1 eV for gaps under 4.5 eV and 0.4 above. HSE06 rivals it only below 2 eV. The DFT code gives the permittivity and the levels, and our own scripts find the band edges among them.", "caveats": ["This hybrid has no fitted number, but its authors chose r²SCAN as its base by agreement with measured band gaps, and this crystal may have been among those compared."]}, "structure": {"cell": {"a": 4.617, "b": 14.915, "c": 11.796}, "sites": [["Tl", "4c", 0, 0.2473, 0.25], ["Pb", "4a", 0, 0, 0], ["I", "4c", 0, 0.919, 0.25], ["I", "8f", 0, 0.356, 0.5583]], "relaxed_in": "r²SCAN+rVV10", "starting_structure": "a measured one from the Crystallography Open Database"}, "values": {"band_gap_by_DD-r²SCANH_in_eV": 2.41, "excess_of_the_least_direct_gap_over_the_band_gap_by_DD-r²SCANH_in_eV": 0, "electronic_permittivity_by_r²SCAN": 6.15}, "notes_on_the_results": {"notes": ["The DFT code calculated the crystal as relaxed in r²SCAN+rVV10, with no atom moved, in the dielectric-dependent hybrid DD-r²SCANH, which here is r²SCAN with 16.3% exact exchange at every range.", "That share is the inverse of the electronic permittivity, which by perturbation theory in r²SCAN is 6.15, the mean of the principal values 5.88, 6.02 and 6.55.", "Band gap in DD-r²SCANH, with spin–orbit coupling: 2.41 eV, direct, at the zone-boundary point k = (0, 1, 0). Without the coupling the band gap is 3.23 eV, and indirect. The change that the coupling makes was found on a coarser k-mesh. Here k is in the reciprocal axes of the conventional cell."]}, "run_times": {"this_calculation": ["r²SCAN DFPT permittivity and Born charges with their ground state (10 atoms, 48 k-points, further k-points of its own for the field's response): 78 s on 16 vCPUs (AMD EPYC).", "r²SCAN-based global hybrid single point with band energies, 2 runs (10 atoms, bands at 5 k-points): 72 s (12 k-points) and 3.2 min (24 k-points) on 16 vCPUs.", "r²SCAN+SOC single point with band energies (10 atoms, 20 k-points, with a search for the band edges over many further k-points): 16 s on 16 vCPUs (AMD EPYC).", "r²SCAN-based global hybrid+SOC single point with band energies (10 atoms, 12 k-points, bands at 1 k-point): 2.5 min on 32 vCPUs (AMD EPYC).", "Together these used 2.9 vCPU-hours."]}}